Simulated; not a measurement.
{"formula": "Cs2HgTe", "space_group": "Fm-3m", "property": "band gap", "method": {"name": "HSE06, without phonons or spin–orbit coupling, but for the values that name the coupling", "program": "dft", "known_error": "In our tests on 150 semiconductors to which it gave 1 to 4 eV, HSE06 missed the measured gap by 0.3 eV on average, and was up to about 1 eV too narrow in ionic ones."}, "notes": ["HSE06's band edges were sought on its k-mesh, at points where the ground state's bands lie at or near their edges, and where its own levels pointed to a narrower gap. So a place that symmetry doesn't fix is usually taken from those bands, and is only rough.", "The change that spin–orbit coupling makes to the gap is from HSE06 made self-consistent with it.", "In our tests on 16 gaps under 4 eV, HSE06 with the coupling was 0.2 eV narrower than measured on average, and it can be 1 eV narrower in an ionic crystal.", "Coordinates of k are in the reciprocal axes of the conventional cell."], "structure": {"cell": {"a": 8.855}, "sites": [["Cs", "8c", 0.25, 0.25, 0.25], ["Hg", "4a", 0, 0, 0], ["Te", "4b", 0.5, 0.5, 0.5]], "relaxed_in": "r²SCAN+rVV10", "starting_structure": "a calculated one from the Materials Project"}, "values": {"band_gap_eV": 2.44, "gap_type": "indirect", "valence_top_at": "L", "conduction_bottom_at": "near k = (0.48, 0, 0)", "least_direct_gap_eV": 2.68, "least_direct_gap_at": "near k = (0.48, 0, 0)", "band_gap_with_spin_orbit_eV": 2.21, "least_direct_gap_with_spin_orbit_eV": 2.38}, "ground_state": {"method": "r²SCAN+rVV10", "program": "dft", "energy_above_hull_meV_per_atom": 12, "band_gap_eV": 2.08, "band_gap_with_spin_orbit_eV": 1.85, "magnetic_order": "none"}, "run_times": {"this_property": ["HSE06 single point with band energies, 2 runs (4 atoms, bands at 2 k-points): 6 s (3×3×3 k-mesh) and 9 s (4×4×4 k-mesh) on 16 vCPUs (AMD EPYC).", "HSE06+SOC single point with band energies (4 atoms, 3×3×3 k-mesh, bands at 2 k-points): 29 s on 16 vCPUs (AMD EPYC).", "Together these used 12 vCPU-minutes."]}}